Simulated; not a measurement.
{"formula": "NiPdSe2", "space_group": "P-1", "property": "plasma frequency and Fermi velocity", "method": {"name": "r²SCAN", "program": "The DFT code and BoltzTraP2 26.3.1", "known_error": "In our tests on 28 metals, its plasma frequencies missed the measured ones by 13% in the median and were mostly too high, most of all in the magnets Fe and FeSn, at 1.7 and 2.6 times the measured."}, "notes": ["BoltzTraP2 interpolated the bands from 2601 irreducible k-points. The sums over the Fermi surface are at 300 K, without spin–orbit coupling. The plasma frequency is Drude's, unscreened. All electrons are taken to have one mean free path λ, which isn't calculated. Correlations that make electrons heavier are left out.", "These are the figures of the magnetic order that is given, and can change much with that order.", "The remaining notes are on the crystal's structure and ground state.", "r²SCAN can give a metal moments that are too large, or that the real one lacks, and can choose the wrong order."], "caution": "Some of these results are doubtful; see the notes after them.", "structure": {"cell": {"a": 5.145, "b": 5.456, "c": 6.353, "alpha": 87.32, "beta": 69.77, "gamma": 83.14}, "sites": [["Ni", "2i", 0.2339, 0.0837, 0.5211], ["Pd", "1a", 0, 0, 0], ["Pd", "1h", 0.5, 0.5, 0.5], ["Se", "2i", 0.027, 0.7206, 0.695], ["Se", "2i", 0.4489, 0.1653, 0.7828]], "relaxed_in": "r²SCAN", "starting_structure": "a calculated one from the Alexandria database"}, "values": {"plasma_frequency_eV": 0.49, "rms_fermi_velocity_1e5_m_per_s": 2.03, "resistivity_times_mean_free_path_1e-16_ohm_m2": 475, "lowest_plasma_frequency_eV": 0.33, "highest_plasma_frequency_eV": 0.61, "resistivity_times_mean_free_path_along_best_axis_1e-16_ohm_m2": 338, "resistivity_times_mean_free_path_along_worst_axis_1e-16_ohm_m2": 885}, "ground_state": {"method": "r²SCAN", "program": "dft", "energy_above_hull_meV_per_atom": 105, "magnetic_order": "antiferromagnetic"}, "notes_on_the_results": {"notes": ["The plasma frequency is 0.61 eV at 10° from [011], 0.50 at 8° from [1−11] and 0.33 at 24° from the normal to the bc plane, with a root mean square of 0.49. On their own k-mesh, these sums have 0.047 states per eV and atom at the Fermi level.", "The resistivity times λ is 338 × 10⁻¹⁶ Ω m² at 10° from [011], 450 at 19° from [1−10] and 885 at 26° from the normal to the bc plane, with a harmonic mean of 475.", "In this method it has few carriers, whose number rests on a slight overlap of the bands, so these figures are only rough.", "The remaining notes are on the crystal's structure and ground state.", "The ground state's bands, in r²SCAN, touch or overlap only slightly, and that functional can close a real gap."]}, "run_times": {"this_property": ["r²SCAN single point with band energies, 15 runs (16 atoms, 288 k-points, spin-polarised): from 77 s (bands at 132 k-points) to 6.3 min (bands at 320 k-points) on 16 vCPUs, summing to 37 min.", "BoltzTraP2, band interpolation and Boltzmann transport, 4 runs (16 atoms, 14 bands): from 4 s (132 irreducible k-points) to 37 s (2,601 irreducible k-points) on 4 vCPUs (AMD EPYC), summing to 52 s.", "Together these used 9.9 vCPU-hours."]}}